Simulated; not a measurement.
{"formula": "MnN", "space_group": "F-43m", "property": "Bader charges", "method": {"name": "r²SCAN, with Bader's analysis of the density", "program": "our DFT code", "known_error": "In our tests on over 100 crystals, our DFT code's and VASP's mean charges of an element differed by 0.01 e in the median, and by about 0.3 e at most, in perchlorates, where our DFT code's match a calculation with all the electrons."}, "notes": ["A Bader charge is not an oxidation state: in a salt it's usually smaller, and in an alloy it also counts how the atoms share the space.", "Our own script averages the atoms' charges, and gives any maximum of the density on a bond between two like atoms of a non-metal or metalloid to those atoms.", "Electrons between the atoms, as in an electride, count as an atom's unless the density has a maximum there.", "The remaining notes are on the crystal's structure and ground state.", "r²SCAN can give a metal moments that are too large, or that the real one lacks, and can choose the wrong order."], "caution": "The crystal's structure or ground state is in some doubt; see the notes after the results.", "structure": {"cell": {"a": 4.443}, "sites": [["Mn", "4a", 0, 0, 0], ["N", "4c", 0.25, 0.25, 0.25]], "relaxed_in": "r²SCAN", "starting_structure": "a calculated one from the Materials Project"}, "values": {"mean_charges_e": {"Mn": 1.43, "N": -1.43}, "mean_basin_volumes_Å3": {"Mn": 9.5, "N": 12.4}}, "ground_state": {"method": "r²SCAN", "program": "our DFT code", "energy_above_hull_meV_per_atom": 149, "magnetic_order": "antiferromagnetic"}, "notes_on_the_results": {"notes": ["The remaining notes are on the crystal's structure and ground state.", "The crystal lies 149 meV per atom above another structure of this formula, one from the Materials Project in space group Fm-3m.", "In its magnetic order, a distortion shifts atoms by up to 0.01 Å, which is averaged out in the structure that is given."]}, "run_times": {"this_property": ["Our DFT code, r²SCAN single point with Bader charges (4 atoms, 5,324 k-points, spin-polarised): 10 s on 16 vCPUs (AMD EPYC)."]}}